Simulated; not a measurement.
{"formula": "Ni2Rh7", "space_group": "P-31m", "property": "altermagnetism and spin splitting", "method": {"name": "r²SCAN", "program": "dft", "known_error": "Its classing of a given order agreed with a second analysis for all 137 antiferromagnets in our tests, so it is as sure as the calculated order and structure."}, "notes": ["The remaining notes are on the crystal's structure and ground state.", "r²SCAN can give a metal moments that are too large, or that the real one lacks, and can choose the wrong order."], "caution": "The crystal's structure or ground state is in some doubt; see the notes after the results.", "values": {"is_altermagnet": false, "largest_spin_moment_within_a_sphere_μB": 1.01}, "structure": {"cell": {"a": 4.605, "c": 6.469}, "sites": [["Ni", "2c", "1/3", "2/3", 0], ["Rh", "1a", 0, 0, 0], ["Rh", "6k", 0.3335, 0, 0.3275]], "relaxed_in": "r²SCAN", "starting_structure": "a calculated one from the Alexandria database"}, "ground_state": {"method": "r²SCAN", "program": "dft", "energy_above_hull_meV_per_atom": 37, "magnetic_order": "antiferromagnetic"}, "notes_on_the_results": {"notes": ["In the calculated order, spins are parallel out to 5.32 Å, and opposed in all of the Ni–Ni pairs at 6.47 Å and in all of the Rh1–Rh1 pairs at 6.47 Å. That leaves out the Rh atoms with smaller moments. An element's sites are numbered as they come in the structure. The real crystal's pattern can be another.", "It isn't an altermagnet, since a translation takes one spin's atoms to the other's, which makes the two spins' bands the same at every k-point. None of the orders that were searched is one.", "The remaining notes are on the crystal's structure and ground state.", "The ground state leaves out spin–orbit coupling, which is strong on Rh, and can change or remove the moments, and with them the order and any gap."]}}